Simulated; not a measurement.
{"property": "capture of carriers at a defect's level", "host": "SiGe, ordered as zinc blende (the real alloy is random)", "formula": "SiGe", "space_group": "F-43m", "defect": "C on a site of Si next to a vacancy of Ge", "symbol": "C_Si–v_Ge", "level": "(-1/-2)", "series": ["Capture at the levels of C_Si–v_Ge in SiGe, ordered as zinc blende (the real alloy is random)", "Capture at the (-1/-2) level of C_Si in SiGe, ordered as zinc blende (the real alloy is random), alone and with a neighbouring defect", "Capture at the (-1/-2) level of v_Ge in SiGe, ordered as zinc blende (the real alloy is random), alone and with a neighbouring defect"], "method": "Every value is calculated by DFT, and not measured, in our plane-wave PAW DFT code. Each is under its method's name: the screened hybrid HSE06; DD-r²SCAN, which is r²SCAN with a share of 1/ε∞ = 0.081 of unscreened exact exchange; the middle-range hybrid HISS; or plain r²SCAN, whose gap is too narrow. The cell has 216 sites, on r²SCAN's lattice, with a shifted 2×2×2 k-mesh and smooth cutoffs centred on 390 eV (HSE06, DD-r²SCAN, HISS and r²SCAN). The defect's runs and the band edges take large frozen cores for Ge. Each charge's start came from a search of many sites, shapes and spins in r²SCAN and HSE06, on an earlier build. HSE06 relaxed those starts. To find two states that a downhill path joins, one charge's structure is then given the other charge and relaxed. Each method relaxed both states at those spins, and followed each along the line through the minima, with closed shells kept unpolarised. Lower electronic states were searched for at both minima's structures, and not at the other points. The points take a looser SCF tolerance than the default, which moved a test's energy by under 0.2 meV. Where the carrier leaves its orbital on the defect, the difference of the two curves is extended as a straight line. Levels have Kumagai and Oba's correction (Phys. Rev. B 89, 195205), and count from that method's own band edges. Cross-sections follow Alkauskas, Yan and Van de Walle (Phys. Rev. B 90, 075202), on each method's anharmonic curves. All take HSE06's electron–phonon coupling with the bands within 26 meV of the edge, uncorrected for the cell's charge, and a point charge's Sommerfeld factor at HSE06's harmonic mean mass. That analysis is by our own code. There is no spin–orbit coupling, dispersion term, vibrational entropy or narrowing of the gap by vibrations.", "lab_check": {"result": "This kind missed most of the marks that were set before it was compared with measurements. Only its levels passed. The figures are HSE06's, mostly for Si, Ge and GaN, and no gate oxide or silicon nitride was checked.", "levels": "Passed in HSE06 and DD-r²SCAN, and missed in the other two. 55 of 57 were found, and missed by 0.13 eV on average (10% of the gap), and by up to 0.67. DD-r²SCAN's missed by 0.13, HISS's by 0.18 and r²SCAN's by 0.28. Differences within a host missed by 0.14 eV, which is 90% of their mean size, though those over 0.2 eV had the right sign in 93% of pairs. The only three in oxides (Ga₂O₃ and ZnO) were all about 0.4 eV too shallow (34 to 71% of their depth). HSE06's gaps of GaN and AlN are 8% too narrow, and the other hybrids' 5 to 16% too wide. Oxides' gaps may be further off.", "relaxation_energies": "Missed. 20 were too large by 0.17 eV on average (53% of the measured mean), as an offset and not a factor, and the other hybrids' were larger still. In GaN about 0.07 eV of that comes from how the measured ones are defined. Changes within a host were good to 28%, and those over 0.1 eV had the right sign in 96% of pairs. Ten phonon energies were 37% too low, largely as they leave out the ions beyond the cell.", "light": "Missed. All 16 energies were too low, by 0.45 eV on average (17%; DD-r²SCAN's missed by 12% and HISS's by 11%) and by up to 1.3 in ZnO, though changes over 0.2 eV within a host all had the right sign. Ten widths in GaN were within 11% on average, but their order was unreliable.", "cross_sections": "Missed badly. 30 of 44 got a value. The 16 that release under three times their relaxation energy were off by a median factor of 10, and by up to 10⁵. The other 14 were off by a median factor of about 6,000, and by up to 10¹⁰ or more, nearly all too low, as were all 7 at attractive centres.", "barriers": "Missed. The cross-sections' own had a value for only 11, which missed by 0.02 eV on average, or as much as their size. Of the 16 classical barriers on the curves, 8 were under 0.1 eV, and the rest were 0.12 to 2.3 eV. So a high barrier or a small cross-section here doesn't show that the real capture is slow."}, "known_error": "A random sample, of 69 levels of 25 defects, was repeated in HSE06 in a cell about twice as large, at one k-point. In gaps over 2 eV the levels moved by 0.3% of the gap on average, the relaxation energies by 1.5% of their mean and the barriers by 5% of theirs. In narrower gaps those were 1.3%, 7% and 27%, the last mostly in a few cases. Cross-sections typically moved under twofold, but at worst by over 10⁵ (in Ge). By the later, fuller set of those repeats, about one in nine distances between the minima, and one in seven Huang–Rhys factors, moved by 10% or more. Searching 26 crossings in all coordinates changed their barriers by about 20% of their mean, and lowered 5 by over 0.1 eV. In a small cell, VASP's HSE06 repeated 172 sums of the two relaxation energies to 0.3% of their mean in the wider gaps, and to 0.5% in the narrower. In one more it ended in another electronic state, and was 55% higher. A barrier that rests on an extended curve is rough. Searching 61 defects again, with three times the random moves, found a lower state at 7 of their 183 stable charges (4%).", "definitions": "Q is the mass-weighted distance along the straight line from the higher charge's minimum (x = 0) to the lower's (x = 1). A charge's relaxation energy is its energy at the other's structure above its own minimum. Its phonon energy is from the cell's curvature along Q about that minimum, and its Huang–Rhys factor counts the phonons in its relaxation. A barrier on the curves is the least classical energy at which the two states meet, with the carrier at its band's edge. Tunnelling or a crossing off the line can make a real activation energy far lower, and a repulsive centre's field adds to it. Marcus's is (released − λ)²/4λ, for the mean relaxation energy λ, where the two are within twofold. A capture is inverted if it releases more than the final charge's relaxation energy. Light's energies are vertical ones, between the level and that band's edge. They're given where they lie in the gap and both charges keep the carrier on the defect, and don't show that it glows. A width is at half height, for a Gaussian. It takes one vibration along the line for all those in the cell, and so is narrower than they would give wherever soft and stiff ones both take part. A cross-section is for direct capture by many phonons alone, into one final structure, and is the coefficient over √(3kT/m), with the density-of-states mass. It leaves out capture through excited or hydrogen-like states, other vibrations, Auger capture and light, so a real one can be far larger. The carrier is taken to be in its band, though many oxides trap holes by themselves. A host's atom between the sites, with an empty site beside it, has sometimes just swung aside by about 1 Å, with its bonds whole. A small v is a vacancy.", "notes_with_values_in_HSE06_unless_they_name_another_method": ["Some of these results are doubtful; see the notes after them."], "band_gap_eV": {"HSE06": 1.09, "DD-r²SCAN": 1.1, "HISS": 1.35, "r²SCAN": 0.77}, "level_above_valence_band_eV": {"HSE06": 0.85, "DD-r²SCAN": 0.88, "HISS": 1.15, "r²SCAN": 0.67}, "distance_between_the_minima_u½Å": {"HSE06": 1.6, "DD-r²SCAN": 1.58, "HISS": 1.61, "r²SCAN": 1.47}, "longest_move_of_an_atom_Å": {"HSE06": 0.21, "DD-r²SCAN": 0.21, "HISS": 0.17, "r²SCAN": 0.2}, "states": [{"charge": -1, "net_spin_μB": 1, "structure_in_HSE06": "One C lies 0.55 Å from a 4-fold site of Si, with 3 Ge at 2.00 Å. A 4-fold site of Ge is empty, 2.95 Å from the C.", "relaxation_energy_eV": {"HSE06": 0.17, "DD-r²SCAN": 0.17, "HISS": 0.19, "r²SCAN": 0.14}, "phonon_energy_meV": {"HSE06": 24, "DD-r²SCAN": 24, "HISS": 25, "r²SCAN": 24}, "Huang_Rhys_factor": {"HSE06": 7.2, "DD-r²SCAN": 7.0, "HISS": 7.7, "r²SCAN": 5.9}}, {"charge": -2, "net_spin_μB": 0, "structure_in_HSE06": "One C lies 0.34 Å from a 4-fold site of Si, with 3 Ge at 1.96 Å. A 4-fold site of Ge is empty, 2.74 Å from the C.", "relaxation_energy_eV": {"HSE06": 0.14, "DD-r²SCAN": 0.13, "HISS": 0.17, "r²SCAN": 0.11}, "phonon_energy_meV": {"HSE06": 22, "DD-r²SCAN": 22, "HISS": 24, "r²SCAN": 21}, "Huang_Rhys_factor": {"HSE06": 6.3, "DD-r²SCAN": 6.1, "HISS": 7.0, "r²SCAN": 5.0}}], "electron_capture": {"reaction": "C_Si–v_Ge(-1) + e⁻ → C_Si–v_Ge(-2)", "centre": "repulsive", "energy_released_eV": {"HSE06": 0.24, "DD-r²SCAN": 0.22, "HISS": 0.2, "r²SCAN": 0.1}, "barrier_on_the_curves_eV": {"HSE06": 0.03, "DD-r²SCAN": 0.02, "HISS": 0.0, "r²SCAN": 0.0}, "Marcus's_barrier_eV": {"HSE06": 0.01, "DD-r²SCAN": 0.01, "HISS": 0.0, "r²SCAN": 0.0}, "emitted_light_eV": {"HSE06": 0.1, "DD-r²SCAN": 0.08}, "absorbed_light_that_frees_the_carrier_eV": {"HSE06": 0.41, "DD-r²SCAN": 0.39, "HISS": 0.39, "r²SCAN": 0.24}, "direct_multiphonon_cross_section_at_300_K_cm²": {"HSE06": 3.8e-16, "DD-r²SCAN": 4.6e-16, "HISS": 4.7e-16, "r²SCAN": 4.6e-16}, "its_range_among_the_hybrids_in_decades": 0.1, "in_HSE06": {"coupling_eV_per_u½Å": 0.019, "coupling_taken_at": "C_Si–v_Ge(-2)", "Sommerfeld_factor_at_300_K": 0.045, "coefficient_at_300_K_cm³_per_s": 7.7e-09, "cross_section_cm²": {"150 K": 1.1e-16, "450 K": 6.2e-16}, "its_activation_energy_near_300_K_eV": 0.04}}, "hole_capture": {"reaction": "C_Si–v_Ge(-2) + h⁺ → C_Si–v_Ge(-1)", "centre": "attractive", "energy_released_eV": {"HSE06": 0.85, "DD-r²SCAN": 0.88, "HISS": 1.15, "r²SCAN": 0.67}, "barrier_rests_on_an_extended_curve_in": "HSE06, DD-r²SCAN, HISS and r²SCAN", "barrier_on_the_curves_eV": {"HSE06": 0.65, "DD-r²SCAN": 0.72, "HISS": 1.3, "r²SCAN": 0.5}, "Marcus's_barrier_eV": {"HSE06": 0.78, "DD-r²SCAN": 0.88, "HISS": 1.32, "r²SCAN": 0.62}, "emitted_light_eV": {"HSE06": 0.68, "DD-r²SCAN": 0.71, "HISS": 0.96, "r²SCAN": 0.53}, "its_width_at_0_K_eV": {"HSE06": 0.15, "DD-r²SCAN": 0.15, "HISS": 0.16, "r²SCAN": 0.14}, "absorbed_light_that_frees_the_carrier_eV": {"HSE06": 0.99, "DD-r²SCAN": 1.01, "HISS": 1.32}, "doubts_on_the_cross_section": "In HSE06 the capture releases over three times its relaxation energy, where one vibration gives far too little, and other routes usually take over. An attractive centre often captures much faster through its hydrogen-like states.", "direct_multiphonon_cross_section_at_300_K_cm²": {"HSE06": 1.6e-20, "DD-r²SCAN": 3.2e-21, "HISS": "under 1e-24", "r²SCAN": 8e-19}, "in_HSE06": {"coupling_eV_per_u½Å": 0.026, "coupling_taken_at": "C_Si–v_Ge(-1)", "Sommerfeld_factor_at_300_K": 11.0, "coefficient_at_300_K_cm³_per_s": 2.7e-13, "cross_section_cm²": {"150 K": 4.9e-23, "450 K": 6.6e-19}, "its_activation_energy_near_300_K_eV": 0.24}}, "agreement_between_methods": {"the_level_lies": {"in the gap's upper half": "HSE06, DD-r²SCAN, HISS and r²SCAN"}, "the_lower_barrier_on_the_curves_is": {"the electron's": "HSE06, DD-r²SCAN, HISS and r²SCAN"}, "the_electron's_capture_is": {"inverted": "HSE06, DD-r²SCAN and HISS", "not inverted": "r²SCAN"}, "the_hole's_capture_is": {"inverted": "HSE06, DD-r²SCAN, HISS and r²SCAN"}, "range_of_λ_among_the_hybrids_as_percent_of_its_mean": 17}, "atoms_in_HSE06": {"orbital_that_takes_the_carrier": "By Löwdin's projections at x = 0.5 and one k-point, which can make like atoms differ, it has 54% on C1 (mostly p), 6% on Si4 (mostly p), 6% on Si5 (mostly p) and 6% on Si6 (mostly p), and 7% on the half of the atoms that is furthest from the defect.", "bonds_and_near_distances_that_change_most_Å_from_-1_to_-2": ["Si1–C1 3.973 → 3.737", "Si3–C1 4.240 → 4.046", "Si2–C1 4.240 → 4.046", "Ge3–C1 2.000 → 1.964", "Ge2–C1 2.000 → 1.964", "Ge1–C1 1.996 → 1.961", "Ge4–Si1 2.630 → 2.646", "Ge5–Si1 2.630 → 2.646", "Si1–Ge6 2.470 → 2.480"], "shortest_distances_between_a_vacancy's_neighbours_Å": ["Si–Si 2.74 → 2.70 (3.92 in the perfect crystal)", "Si–Si 2.74 → 2.70 (3.92 in the perfect crystal)", "Si–Si 3.56 → 3.54 (3.92 in the perfect crystal)", "Si–C 3.97 → 3.74 (3.92 in the perfect crystal)", "Si–C 4.24 → 4.05 (3.92 in the perfect crystal)", "Si–C 4.24 → 4.05 (3.92 in the perfect crystal)"], "columns": "atom | place at x = 0, in Å from the defect's middle | move to x = 1, in Å | moments at x = 0 and 1, in μB", "nearest_atoms": ["C1 | 0.85 -0.85 -0.85 | -0.12 0.12 0.12 | 0.57 0.00", "Si1 | -0.21 1.86 1.85 | -0.03 -0.03 -0.03 | 0.01 0.00", "Ge1 | -0.60 -1.82 -1.82 | 0.04 0.05 0.05 | 0.03 0.00", "Ge2 | 1.81 -1.82 0.62 | -0.04 0.05 -0.04 | 0.03 0.00", "Ge3 | 1.81 0.62 -1.82 | -0.04 -0.04 0.05 | 0.03 0.00", "Si2 | -1.93 2.29 -0.23 | 0.00 -0.01 0.01 | 0.00 0.00", "Si3 | -1.93 -0.23 2.29 | 0.00 0.01 -0.01 | 0.00 0.00", "Si4 | 3.30 -3.31 -0.57 | -0.02 0.02 0.03 | 0.04 0.00", "Si5 | 3.30 -0.57 -3.31 | -0.02 0.03 0.02 | 0.04 0.00", "Si6 | 0.58 -3.32 -3.32 | -0.03 0.02 0.02 | 0.04 0.00", "Ge4 | 1.66 0.87 3.42 | 0.00 0.00 -0.01 | 0.00 0.00", "Ge5 | 1.66 3.42 0.87 | 0.00 -0.01 0.00 | 0.00 0.00", "Ge6 | -0.96 3.52 3.52 | 0.01 -0.02 -0.02 | 0.01 0.00"]}, "curves_in_HSE06": {"columns": "x | Q in u½Å | the cell's energy in eV above its own minimum, of C_Si–v_Ge(-1) | of C_Si–v_Ge(-2). Brackets mark a point that the curve leaves out, as one charge's electrons are changing their state there or before it, and a dash one that wasn't obtained.", "points": ["-3.93 | -6.27 | 2.585 | (2.556)", "-2.86 | -4.56 | 1.395 | (1.624)", "-1.85 | -2.96 | 0.595 | 0.952", "-0.90 | -1.43 | 0.140 | 0.460", "0.00 | 0.00 | 0.000 | 0.140", "0.25 | 0.40 | 0.011 | 0.080", "0.50 | 0.80 | 0.044 | 0.036", "0.75 | 1.20 | 0.097 | 0.009", "1.00 | 1.60 | 0.172 | 0.000", "1.98 | 3.16 | (0.572) | 0.149", "2.95 | 4.71 | – | 0.608", "3.94 | 6.29 | – | 1.402", "4.98 | 7.95 | – | 2.589"]}, "host_crystal": {"primitive_cell_Å": ["2.7734 -2.7734 0.0000", "-2.7734 0.0000 -2.7734", "2.7734 2.7734 0.0000"], "supercell_matrix": [[3, 6, 3], [3, 0, 3], [3, 0, -3]], "nearest_image_Å": 16.6, "means_over_directions_in_HSE06": {"optical_permittivity": 12.37, "static_permittivity": 12.4}, "masses_of_one_band_and_valley_in_HSE06": {"electron": {"density_of_states": 0.33, "harmonic_mean": 0.26}, "hole": {"density_of_states": 0.46, "harmonic_mean": 0.16}}}, "notes_on_the_results": {"notes_with_values_in_HSE06_unless_they_name_another_method": ["The search for starts, in HSE06 or r²SCAN, met a state well under its own lowest C_Si–v_Ge(-1), at this charge or another, in which the host had rearranged further or another defect had formed. That state wasn't taken as a start.", "The search for starts, in HSE06 or r²SCAN, met a state well under its own lowest C_Si–v_Ge(-2), at this charge or another, in which the host had rearranged further or another defect had formed. That state wasn't taken as a start."]}, "run_times": ["HSE06 relaxation and search for lower electronic states in our DFT code, 3 runs (215 atoms): 39 to 50 s each on one H100.", "HSE06 in our DFT code: both charges' relaxations, the points of both curves, and the searches for lower electronic states (215 atoms): 372 s on one H100.", "HSE06 relaxation of the perfect supercell, and band edges in the primitive cell, in our DFT code (216 atoms): 18 s on one H200.", "HSE06 electron–phonon couplings with the band edges in our DFT code (215 atoms): 375 s on one H100.", "DD-r²SCAN in our DFT code: both charges' relaxations, the points of both curves, and the searches for lower electronic states (215 atoms): 488 s on one H100.", "DD-r²SCAN relaxation of the perfect supercell, and band edges in the primitive cell, in our DFT code (216 atoms): 28 s on one H200.", "HISS in our DFT code: both charges' relaxations, the points of both curves, and the searches for lower electronic states (215 atoms): 518 s on one H100.", "HISS relaxation of the perfect supercell, and band edges in the primitive cell, in our DFT code (216 atoms): 36 s on one H200.", "r²SCAN in our DFT code: both charges' relaxations, the points of both curves, and the searches for lower electronic states (215 atoms): 3,222 s on 32 vCPUs (AMD EPYC 9755).", "r²SCAN relaxation of the perfect supercell, and band edges in the primitive cell, in our DFT code (216 atoms): 45 s on 32 vCPUs (AMD EPYC)."]}